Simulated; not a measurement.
{"formula": "Rb4SrU3S12", "space_group": "Im-3m", "property": "Bader charges", "method": {"name": "r²SCAN+rVV10, with Bader's analysis of the density", "program": "our DFT code", "known_error": "In our tests on over 100 crystals, our DFT code's and VASP's mean charges of an element differed by 0.01 e in the median, and by about 0.3 e at most, in perchlorates, where our DFT code's match a calculation with all the electrons."}, "notes": ["A Bader charge is not an oxidation state: in a salt it's usually smaller, and in an alloy it also counts how the atoms share the space.", "Our own script averages the atoms' charges, and gives any maximum of the density on a bond between two like atoms of a non-metal or metalloid to those atoms.", "The values leave out spin–orbit coupling.", "The remaining notes are on the crystal's structure and ground state.", "The ground state's two gaps alone don't show whether spin–orbit coupling has inverted the bands.", "With spin–orbit coupling a gap in r²SCAN+rVV10 is usually too narrow, unless the bands are inverted, so it needn't be nearer the real one than the gap without."], "caution": "The crystal's structure or ground state is in some doubt; see the notes after the results.", "values": {"mean_charges_e": {"Rb": 0.85, "Sr": 1.5, "U": 2.18, "S": -0.95}, "mean_basin_volumes_Å3": {"Rb": 28.6, "Sr": 17.3, "U": 17.5, "S": 32.4}}, "structure": {"cell": {"a": 10.465}, "sites": [["Rb", "8c", 0.25, 0.25, 0.25], ["Sr", "2a", 0, 0, 0], ["U", "6b", 0, 0.5, 0.5], ["S", "12d", 0.25, 0, 0.5], ["S", "12e", 0.269, 0, 0]], "relaxed_in": "r²SCAN+rVV10", "starting_structure": "a calculated one from the Alexandria database"}, "ground_state": {"method": "r²SCAN+rVV10", "program": "our DFT code", "energy_above_hull_meV_per_atom": 76, "magnetic_order": "none"}, "notes_on_the_results": {"notes": ["The remaining notes are on the crystal's structure and ground state.", "At its size, the gap in r²SCAN+rVV10 is typically 20 to 40% too narrow, by our tests, and can be under half the real one."]}, "run_times": {"this_property": ["Our DFT code, r²SCAN+rVV10 single point with Bader charges (20 atoms, 4×4×4 k-mesh): 96 s on 4 vCPUs (Intel Xeon)."]}}